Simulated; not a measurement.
{"formula": "La4YN5", "space_group": "I4", "property": "electric field gradients and quadrupole couplings", "method": {"name": "r²SCAN", "program": "dft", "known_error": "In our tests on 74 crystals, 83 quadrupole couplings of various elements lay typically 10% from the measured ones, and within 25% four times in five, though small ones can be far off."}, "notes": ["The gradients are for atoms at rest. Vzz is the tensor's principal value of largest size. A coupling is the size of eQVzz/h, for the isotope's tabulated quadrupole moment Q (Stone, IAEA, INDC(NDS)-0833, 2021). A site's number counts its element's sites in the structure's order."], "values": {"sites": {"La": {"Vzz_1e21_V_per_m2": -5.29, "asymmetry": 0.69, "isotope": "139La", "quadrupole_coupling_size_MHz": 26.3, "highest_NQR_line_MHz": 5.36}, "Y": {"Vzz_1e21_V_per_m2": 6.2, "asymmetry": 0.0}, "N1": {"Vzz_1e21_V_per_m2": 1.06, "asymmetry": 0.0, "Vzz_axis": "along c (towards a neighbouring Y)", "isotope": "14N", "quadrupole_coupling_size_MHz": 0.525, "highest_NQR_line_MHz": 0.394}, "N2": {"Vzz_1e21_V_per_m2": -0.85, "asymmetry": 0.7, "Vzz_axis": "at right angles to c (towards a neighbouring La)", "isotope": "14N", "quadrupole_coupling_size_MHz": 0.42, "highest_NQR_line_MHz": 0.389}}}, "structure": {"cell": {"a": 8.135, "c": 5.432}, "sites": [["La", "8c", 0.1026, 0.2982, 0], ["Y", "2a", 0, 0, 0.4945], ["N", "2a", 0, 0, 0.0728], ["N", "8c", 0.0954, 0.2893, 0.5419]], "relaxed_in": "r²SCAN", "starting_structure": "a calculated one from the Alexandria database"}, "ground_state": {"method": "r²SCAN", "program": "dft", "energy_above_hull_meV_per_atom": 31, "magnetic_order": "none"}, "notes_on_the_results": {"notes": ["By Löwdin's projections, N1's p orbital along the axis of Vzz holds 1.39 electrons, and the two across it 1.39 each on average; N2's p orbital along the axis of Vzz holds 1.40 electrons, and the two across it 1.39 each on average. These counts move charge from anions to cations, so they compare only between sites with like neighbours, and to about 0.03 electron. In our tests an imbalance of under 0.2 electron followed the gradient poorly.", "The remaining notes are on the crystal's structure and ground state.", "At its size, the gap in r²SCAN is typically 20 to 40% too narrow, by our tests, and can be under half the real one."]}, "run_times": {"this_property": ["r²SCAN single point with electric field gradients (10 atoms, 256 k-points): 16 s on 4 vCPUs (AMD EPYC).", "r²SCAN single point (10 atoms, 256 k-points): 23 s on 4 vCPUs (AMD EPYC).", "Together these used 2.6 vCPU-minutes."]}}